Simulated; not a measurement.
{"formula": "KTbS2", "space_group": "R-3m", "property": "large polarons", "method": {"name": "r²SCAN+rVV10, by Fröhlich's model and Feynman's solution of it, from the band masses, the Born charges and the vibrations at Γ, with the response to a field in r²SCAN", "program": "our DFT code", "known_error": "In our tests on six simple semiconductors and halides, the electrons' coupling lay within 20% of the value that follows from measurements in five (listed by Devreese, arXiv:cond-mat/0004497) and was half of it in CuCl (whose measured phonon we took from memory), and holes, edges of d or f bands and compounds of Pb, Bi or Po weren't tested; none of those tests used our PAW files with 4f in the core."}, "notes": ["With 4f held in the core, the band edges are those of the other electrons, and the real crystal may have a 4f level between them.", "Masses are in electron masses, at the polar phonons' energy from each band edge, and α is the Fröhlich coupling. The model leaves out short-range forces, which can trap a carrier whatever its α.", "Here k is in the reciprocal vectors of the cell that is given.", "The remaining notes are on the crystal's structure and ground state.", "Tb is calculated as trivalent, with its 4f electrons held in the core, so their moment and levels are left out. Its PAW file is pslibrary's, regenerated with an added f projector that was set by agreement with VASP.", "The gap in r²SCAN+rVV10 is usually too narrow, but the 4f levels that are left out, above all Pr's and Tb's, can really lie inside a wide gap, and make the real one narrower still."], "values": {"electron_frohlich_coupling": 1.94, "electron_polaron_binding_meV": 72, "electron_polaron_mass_m_e": 0.82, "hole_frohlich_coupling": 2.26, "hole_polaron_binding_meV": 84, "hole_polaron_mass_m_e": 1.3, "mean_longitudinal_polar_phonon_meV": 36}, "structure": {"cell": {"a": 4.037, "c": 21.801}, "sites": [["K", "3a", 0, 0, 0], ["Tb", "3b", 0, 0, 0.5], ["S", "6c", 0, 0, 0.2351]], "relaxed_in": "r²SCAN+rVV10", "starting_structure": "a measured one from the Crystallography Open Database"}, "ground_state": {"method": "r²SCAN+rVV10", "program": "our DFT code", "energy_above_hull_meV_per_atom": 0, "magnetic_order_without_4f_moments": "none"}, "notes_on_the_results": {"notes": ["ε∞ is 4.53 and ε₀ is 11.2, and 1/ε∞ − 1/ε₀, as a mean over directions, is 0.129. The longitudinal polar modes that screen most lie at about 37 meV.", "Electrons, at the zone-boundary point k = (0, 0.5, 1): the conductivity mass is 0.53, and α uses ⟨√m⟩² = 0.59. Summed over the polar modes, α is 1.94, and with a mean phonon of 36 meV the length √(ħ/2mω) is 13.3 Å. The polaron is bound by 71.8 meV, and its mass is 0.82. With the band's anisotropy, the coupling is taken to add to the polaron's mass as α = 2.21 would in a round band. By direction and band, the masses run from about 0.32 to 1.7 or more, so one mass stands for them only roughly.", "Holes, at Γ: the conductivity mass is 0.77, and α uses ⟨√m⟩² = 0.81, over 2 bands. Summed over the polar modes, α is 2.26, and with a mean phonon of 36 meV the length √(ħ/2mω) is 11.4 Å. The polaron is bound by 83.9 meV, and its mass is 1.3. With the band's anisotropy, the coupling is taken to add to the polaron's mass as α = 2.61 would in a round band. The bands' mixing, which is left out, would make the polaron heavier. By direction and band, the masses run from about 0.27 to 2.5 or more, so one mass stands for them only roughly."]}, "run_times": {"this_property": ["Our DFT code, r²SCAN+rVV10 finite-difference Γ-point phonons with their ground state (4 atoms, 108 k-points): 2.9 min on 4 vCPUs (AMD EPYC).", "Our DFT code, r²SCAN DFPT permittivity and Born charges with their ground state (4 atoms, 108 k-points, 256-point k-mesh for the field's response in a reduced basis, 400-point k-mesh for the sum of the electric susceptibility): 77 s on 4 vCPUs (AMD EPYC).", "Our DFT code, r²SCAN+rVV10 single point with band energies, 2 runs (4 atoms, 108 k-points): 8 s (bands at 56 k-points) and 9 s (bands at 98 k-points) on 4 vCPUs (AMD EPYC).", "Together these used 18 vCPU-minutes."]}}